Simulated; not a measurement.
{"material": "amorphous Al₈₂Hf₁₈ oxide", "nominal_atomic_percent": {"Al": 31.66, "Hf": 6.95, "O": 61.39}, "how_its_cells_were_made": "The learned potential PET-MAD-S 1.6 cooled 6 melts of about 101 atoms (starting temperature 3000 to 3300 K) at 66 to 73 K/ps, with its pressure corrected to DFT's, to 45% of their starting temperature, and then to 300 K in a few ps. VASP, in r²SCAN+rVV10 without spin, then relaxed each glass's atoms and volume at 0 K. Springs kept the hot anions from pairing. So fast a quench leaves more disorder than a real glass has, and the composition may really crystallise or unmix.", "cell": "Number 5 of 6. One cell's values scatter about the glass's.", "atoms_in_the_cell": {"Al": 32, "Hf": 7, "O": 62}, "structure": {"method": "A learned potential's quench, last relaxed in r²SCAN+rVV10 by our DFT code.", "cubic_cell_side_angstrom": 10.335, "positions_angstrom": {"Al": [[7.08, 8.87, 1.7], [3.03, 4.63, 8.28], [9.08, 6.8, 5.26], [3.4, 7.44, 6.88], [5.27, 10.09, 3.29], [2.33, 8.99, 4.53], [0.15, 8.95, 1.01], [3.11, 1.69, 9.66], [1.45, 6.3, 0.19], [3.54, 8.07, 2.23], [0.02, 1.27, 1.73], [0.27, 0.42, 8.91], [8.63, 3.56, 2.16], [0.74, 7.96, 7.7], [6.26, 6.94, 4.02], [0.73, 1.2, 4.37], [9.07, 6.4, 8.54], [1.84, 3.42, 2.05], [5.02, 10.26, 0.36], [8.73, 9.51, 6.47], [4.25, 5.95, 0.57], [1.16, 2.43, 7.32], [7.79, 1.18, 0.06], [2.73, 0.72, 2.01], [8.63, 3.1, 8.18], [2.85, 8.93, 9.66], [1.05, 6.29, 3.0], [8.84, 6.84, 1.93], [9.46, 3.6, 5.35], [8.49, 10.02, 3.87], [1.42, 5.36, 5.91], [3.76, 5.21, 3.6]], "Hf": [[6.8, 2.33, 5.0], [5.42, 9.61, 6.17], [5.53, 2.47, 8.14], [5.91, 5.53, 6.68], [6.43, 8.18, 8.86], [7.04, 5.34, 10.03], [5.3, 2.89, 1.78]], "O": [[1.9, 1.16, 8.41], [10.29, 3.03, 1.76], [0.29, 7.18, 1.3], [1.64, 4.15, 7.27], [2.83, 7.64, 0.6], [8.78, 4.65, 8.98], [7.47, 2.47, 1.25], [1.51, 5.16, 1.68], [8.19, 3.24, 6.49], [3.61, 3.77, 2.59], [5.02, 1.66, 10.05], [4.63, 1.02, 2.08], [4.19, 6.4, 2.31], [8.56, 3.3, 3.92], [2.06, 5.19, 4.26], [5.55, 6.79, 10.06], [10.05, 2.11, 8.25], [9.45, 7.35, 7.03], [5.71, 8.59, 4.34], [0.51, 2.45, 5.62], [3.37, 9.69, 3.19], [2.11, 7.66, 3.35], [4.99, 5.83, 4.69], [3.79, 5.65, 7.09], [7.12, 7.22, 2.49], [5.23, 7.63, 7.15], [2.9, 5.4, 9.84], [3.61, 3.04, 8.56], [9.53, 0.76, 0.17], [9.7, 6.47, 3.53], [8.32, 5.13, 1.43], [7.26, 6.43, 8.01], [4.7, 9.16, 9.29], [7.44, 2.0, 8.87], [10.12, 9.68, 7.56], [6.9, 9.93, 0.14], [4.99, 0.81, 7.29], [1.14, 10.06, 5.06], [5.44, 0.8, 4.74], [6.11, 3.29, 3.45], [7.36, 6.27, 5.27], [8.08, 0.59, 5.43], [7.2, 9.31, 7.34], [5.64, 3.41, 6.22], [5.4, 4.55, 0.69], [3.17, 0.06, 0.3], [3.55, 8.84, 5.78], [2.35, 2.29, 0.78], [1.1, 10.2, 1.82], [7.06, 10.24, 2.85], [0.48, 6.6, 9.0], [2.48, 8.21, 8.16], [8.17, 7.21, 10.05], [6.02, 4.43, 8.47], [8.86, 8.61, 4.9], [5.17, 8.92, 1.68], [8.91, 8.81, 1.84], [0.91, 9.26, 9.77], [10.02, 5.2, 5.69], [1.64, 7.07, 6.25], [9.65, 0.89, 3.31], [1.84, 1.89, 3.17]]}}, "density": {"method": "The volume that VASP's r²SCAN+rVV10 gave after the learned potential's quench.", "known_error": "It was 4% from the measured density (root mean square) in 45 oxide glasses and dense films.", "g_per_cm3": 4.67}, "thermal_conductivity": {"method": "Calculated by the harmonic theory of Allen and Feldman, in r²SCAN+rVV10 without spin, by our plane-wave PAW DFT code. That relaxed the cell's atoms again at its volume, to 0.003 eV/Å, and found its force constants by perturbation theory, at 500 eV and Γ. They were interpolated to 4×4×4 wavevectors, with the long-ranged forces of the Born charges. A mode's diffusivity sums its couplings to the others by the heat flux, and we gave that sum's delta function a Gaussian's standard deviation of 1.5 meV, which is four spacings of the lower half of the modes. The modes have Bose–Einstein statistics, and the structure is frozen at every temperature. Anharmonicity, the long free paths of sound waves, any electrons' heat and a film's interfaces are left out.", "known_error": "It usually reads low, and it failed its check on films. For about 55 bulk oxide glasses at room temperature, it gave a median 0.8 of the measured value, and 0.65 to 1.1 for eight in ten. About a quarter of those were measured as diffusivities, which we multiplied by our own heat capacities. For 19 oxide and nitride films the median was 0.8 too, but that range was 0.5 to 1.6, and it predicted the changes between one laboratory's films no better than assuming none. In–Zn and In–Ga–Zn oxides read 0.45 to 0.75, and no oxide of Hf or Zr could be checked. Other temperatures are nearly unchecked, and the cold values can be much lower still, as Si₃N₄'s was at 100 K.", "at_300_k_w_per_m_k": 1.23, "along_x_y_and_z_at_300_k_w_per_m_k": [1.19, 1.23, 1.28], "by_temperature_w_per_m_k": {"100 K": 0.443, "150 K": 0.72, "200 K": 0.941, "250 K": 1.11, "300 K": 1.23, "400 K": 1.39, "500 K": 1.48, "600 K": 1.54}}, "dielectric_response": {"method": "Perturbation theory in r²SCAN+rVV10 by our DFT code, on a shifted 2×2×2 mesh, with the ions' part from the harmonic modes at Γ. One soft mode can dominate that part in a cell.", "known_error": "These weren't themselves checked against measurements. In 356 oxide cells both constants were a median 2% above those of a method in VASP, whose static constant erred by about 25% against measured oxides. That one was 1.6 to 1.8 times too high for five of nine films with much La or Zr, and only 0.4 to 0.6 of the four highest measured constants, those of Nb₂O₅, SrTa₂O₆, LaLuO₃ and a bismuth borate.", "electronic_dielectric_constant": 3.15, "static_dielectric_constant": 10.6, "mean_born_charges_e": {"Al": 2.85, "Hf": 4.61, "O": -1.99}}, "run_times": ["r²SCAN+rVV10 relaxation, perturbation theory with a field and Allen–Feldman sums in our DFT code (101 atoms): 419 s on 16 vCPUs (AMD EPYC)."]}